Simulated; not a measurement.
{"series": "Ions by the loss of Br from MMeBr, in the gas", "what_changes": "the central atom, M", "about": "These values are gathered from the members' own records, and the series may have further members that aren't given here. A pair of members is compared in the methods that have both. The methods disagree on it if two put it in opposite orders, each by more than any stated margin, and it's otherwise too close to tell if one is within that margin. Signs are counted likewise. A percentage is null where the mean size is within the margin. Agreement between methods doesn't show that they're right.", "quantities": [{"quantity": "the threshold at 0 K of dissociative attachment, with the electron on what is lost, in eV", "methods_and_checks": ["A threshold is the least energy that an electron has to bring for the parts at rest, with no barrier or resonance calculated, and a negative one means that the step gives out energy. Single points in PySCF, in a triple-zeta basis with diffuse functions (quadruple zeta for CCSD(T)), on ωB97X-D3(BJ) structures, with a shared spin–orbit shift and, unless the value is vertical, zero-point energy. A member may never have been made. Each ion has the lowest form that any start reached. Other isomers weren't searched for, and may lie lower. Thresholds of attachment aren't checked against measurements."], "members": [{"member": "e⁻ + ZnMeBr → ZnMe + Br⁻", "ωB97M-V": 0.84, "PBE0-D3(BJ)": 0.82, "r²SCAN-D4": 0.8, "B2GP-PLYP-D3(BJ)": 0.85, "CCSD(T)": 0.93}, {"member": "e⁻ + BMeBr → BMe + Br⁻", "ωB97M-V": -0.11, "PBE0-D3(BJ)": 0.34, "r²SCAN-D4": 0.44, "B2GP-PLYP-D3(BJ)": 0.11, "CCSD(T)": -0.12}, {"member": "e⁻ + AlMeBr → AlMe + Br⁻", "ωB97M-V": -0.48, "PBE0-D3(BJ)": -0.17, "r²SCAN-D4": -0.03, "B2GP-PLYP-D3(BJ)": -0.27, "CCSD(T)": -0.4}, {"member": "e⁻ + GaMeBr → GaMe + Br⁻", "ωB97M-V": -0.98, "PBE0-D3(BJ)": -0.77, "r²SCAN-D4": -0.68, "B2GP-PLYP-D3(BJ)": -0.84, "CCSD(T)": -0.98}, {"member": "e⁻ + InMeBr → InMe + Br⁻", "ωB97M-V": -1.04, "PBE0-D3(BJ)": -0.9, "r²SCAN-D4": -0.81, "B2GP-PLYP-D3(BJ)": -0.99, "CCSD(T)": -1.09}, {"member": "e⁻ + SiMeBr → SiMe + Br⁻", "ωB97M-V": 0.63, "PBE0-D3(BJ)": 0.58, "r²SCAN-D4": 0.54, "B2GP-PLYP-D3(BJ)": 0.58, "CCSD(T)": 0.54}, {"member": "e⁻ + GeMeBr → GeMe + Br⁻", "ωB97M-V": 0.27, "PBE0-D3(BJ)": 0.34, "r²SCAN-D4": 0.32, "B2GP-PLYP-D3(BJ)": 0.34, "CCSD(T)": 0.27}, {"member": "e⁻ + SnMeBr → SnMe + Br⁻", "ωB97M-V": 0.13, "PBE0-D3(BJ)": 0.2, "r²SCAN-D4": 0.18, "B2GP-PLYP-D3(BJ)": 0.23, "CCSD(T)": 0.15}, {"member": "e⁻ + SeMeBr → SeMe + Br⁻", "ωB97M-V": -1.15, "PBE0-D3(BJ)": -1.03, "r²SCAN-D4": -1.1, "B2GP-PLYP-D3(BJ)": -1.11, "CCSD(T)": -1.12}, {"member": "e⁻ + TeMeBr → TeMe + Br⁻", "ωB97M-V": -1.18, "PBE0-D3(BJ)": -1.05, "r²SCAN-D4": -1.13, "B2GP-PLYP-D3(BJ)": -1.11, "CCSD(T)": -1.15}], "agreement": {"margin": 0.05, "all methods": {"on_each_member's_sign": {"agree": 8, "disagree": 1, "too_close_to_tell": 1}, "on_each_pair's_order": {"agree": 41, "disagree": 2, "too_close_to_tell": 2}}, "PBE0-D3(BJ) against ωB97M-V": {"on_each_member's_sign": {"agree": 9, "disagree": 1}, "on_each_pair's_order": {"agree": 42, "disagree": 1, "too_close_to_tell": 2}, "mean_difference": 0.143, "mean_absolute_difference_as_percent_of_the_mean_size": 23.1, "mean_absolute_difference_in_changes_between_members_as_percent_of_their_mean_size": 18.9}, "r²SCAN-D4 against ωB97M-V": {"on_each_member's_sign": {"agree": 8, "disagree": 1, "too_close_to_tell": 1}, "on_each_pair's_order": {"agree": 42, "disagree": 2, "too_close_to_tell": 1}, "mean_difference": 0.16, "mean_absolute_difference_as_percent_of_the_mean_size": 27.3, "mean_absolute_difference_in_changes_between_members_as_percent_of_their_mean_size": 26.9}, "B2GP-PLYP-D3(BJ) against ωB97M-V": {"on_each_member's_sign": {"agree": 9, "disagree": 1}, "on_each_pair's_order": {"agree": 44, "disagree": 0, "too_close_to_tell": 1}, "mean_difference": 0.086, "mean_absolute_difference_as_percent_of_the_mean_size": 14.1, "mean_absolute_difference_in_changes_between_members_as_percent_of_their_mean_size": 11.0}, "CCSD(T) against ωB97M-V": {"on_each_member's_sign": {"agree": 10, "disagree": 0}, "on_each_pair's_order": {"agree": 43, "disagree": 0, "too_close_to_tell": 2}, "mean_difference": 0.01, "mean_absolute_difference_as_percent_of_the_mean_size": 5.9, "mean_absolute_difference_in_changes_between_members_as_percent_of_their_mean_size": 6.9}}}, {"quantity": "the threshold at 0 K of dissociative ionisation, in eV", "methods_and_checks": ["A threshold is the least energy that an electron has to bring for the parts at rest, with no barrier or resonance calculated, and a negative one means that the step gives out energy. Single points in PySCF, in a triple-zeta basis with diffuse functions (quadruple zeta for CCSD(T)), on ωB97X-D3(BJ) structures, with a shared spin–orbit shift and, unless the value is vertical, zero-point energy. A member may never have been made. Each ion has the lowest form that any start reached. Other isomers weren't searched for, and may lie lower. The check that follows covers only the members that are marked as within it. On 16 measured thresholds of dissociative ionisation (of halomethanes, three hydrides and three carbonyls), ωB97M-V is off by a mean of 0.25 eV (2.1%), which passes the limit of 3% that was set beforehand, as do its trends."], "members": [{"member": "e⁻ + ZnMeBr → ZnMe⁺ + Br + 2 e⁻", "ωB97M-V": 11.32, "PBE0-D3(BJ)": 11.39, "r²SCAN-D4": 11.57, "B2GP-PLYP-D3(BJ)": 11.32, "CCSD(T)": 11.42}, {"member": "e⁻ + BMeBr → BMe⁺ + Br + 2 e⁻", "ωB97M-V": 11.91, "PBE0-D3(BJ)": 12.14, "r²SCAN-D4": 12.12, "B2GP-PLYP-D3(BJ)": 11.95, "CCSD(T)": 12.01}, {"member": "e⁻ + AlMeBr → AlMe⁺ + Br + 2 e⁻", "ωB97M-V": 10.49, "PBE0-D3(BJ)": 10.74, "r²SCAN-D4": 10.85, "B2GP-PLYP-D3(BJ)": 10.64, "CCSD(T)": 10.71}, {"member": "e⁻ + GaMeBr → GaMe⁺ + Br + 2 e⁻", "ωB97M-V": 10.06, "PBE0-D3(BJ)": 10.21, "r²SCAN-D4": 10.37, "B2GP-PLYP-D3(BJ)": 10.15, "CCSD(T)": 10.17}, {"member": "e⁻ + InMeBr → InMe⁺ + Br + 2 e⁻", "ωB97M-V": 9.6, "PBE0-D3(BJ)": 9.65, "r²SCAN-D4": 9.77, "B2GP-PLYP-D3(BJ)": 9.57, "CCSD(T)": 9.59}, {"member": "e⁻ + SiMeBr → SiMe⁺ + Br + 2 e⁻", "ωB97M-V": 10.65, "PBE0-D3(BJ)": 10.94, "r²SCAN-D4": 11.03, "B2GP-PLYP-D3(BJ)": 10.76, "CCSD(T)": 10.82}, {"member": "e⁻ + GeMeBr → GeMe⁺ + Br + 2 e⁻", "ωB97M-V": 10.4, "PBE0-D3(BJ)": 10.62, "r²SCAN-D4": 10.76, "B2GP-PLYP-D3(BJ)": 10.53, "CCSD(T)": 10.54}, {"member": "e⁻ + SnMeBr → SnMe⁺ + Br + 2 e⁻", "ωB97M-V": 10.09, "PBE0-D3(BJ)": 10.25, "r²SCAN-D4": 10.38, "B2GP-PLYP-D3(BJ)": 10.19, "CCSD(T)": 10.19}, {"member": "e⁻ + SeMeBr → SeMe⁺ + Br + 2 e⁻", "ωB97M-V": 10.93, "PBE0-D3(BJ)": 11.04, "r²SCAN-D4": 11.04, "B2GP-PLYP-D3(BJ)": 10.94, "CCSD(T)": 11.0}, {"member": "e⁻ + TeMeBr → TeMe⁺ + Br + 2 e⁻", "ωB97M-V": 10.42, "PBE0-D3(BJ)": 10.54, "r²SCAN-D4": 10.5, "B2GP-PLYP-D3(BJ)": 10.42, "CCSD(T)": 10.45}], "agreement": {"margin": 0.05, "all methods": {"on_each_member's_sign": {"agree": 10, "disagree": 0}, "on_each_pair's_order": {"agree": 42, "disagree": 0, "too_close_to_tell": 3}}, "PBE0-D3(BJ) against ωB97M-V": {"on_each_member's_sign": {"agree": 10, "disagree": 0}, "on_each_pair's_order": {"agree": 43, "disagree": 0, "too_close_to_tell": 2}, "mean_difference": 0.165, "mean_absolute_difference_as_percent_of_the_mean_size": 1.6, "mean_absolute_difference_in_changes_between_members_as_percent_of_their_mean_size": 12.5}, "r²SCAN-D4 against ωB97M-V": {"on_each_member's_sign": {"agree": 10, "disagree": 0}, "on_each_pair's_order": {"agree": 42, "disagree": 0, "too_close_to_tell": 3}, "mean_difference": 0.252, "mean_absolute_difference_as_percent_of_the_mean_size": 2.4, "mean_absolute_difference_in_changes_between_members_as_percent_of_their_mean_size": 16.6}, "B2GP-PLYP-D3(BJ) against ωB97M-V": {"on_each_member's_sign": {"agree": 10, "disagree": 0}, "on_each_pair's_order": {"agree": 43, "disagree": 0, "too_close_to_tell": 2}, "mean_difference": 0.06, "mean_absolute_difference_as_percent_of_the_mean_size": 0.6, "mean_absolute_difference_in_changes_between_members_as_percent_of_their_mean_size": 9.8}, "CCSD(T) against ωB97M-V": {"on_each_member's_sign": {"agree": 10, "disagree": 0}, "on_each_pair's_order": {"agree": 43, "disagree": 0, "too_close_to_tell": 2}, "mean_difference": 0.103, "mean_absolute_difference_as_percent_of_the_mean_size": 1.0, "mean_absolute_difference_in_changes_between_members_as_percent_of_their_mean_size": 9.9}}}, {"quantity": "the threshold at 0 K of dissociative attachment, with the electron on what remains, in eV", "methods_and_checks": ["A threshold is the least energy that an electron has to bring for the parts at rest, with no barrier or resonance calculated, and a negative one means that the step gives out energy. Single points in PySCF, in a triple-zeta basis with diffuse functions (quadruple zeta for CCSD(T)), on ωB97X-D3(BJ) structures, with a shared spin–orbit shift and, unless the value is vertical, zero-point energy. A member may never have been made. Each ion has the lowest form that any start reached. Other isomers weren't searched for, and may lie lower. Thresholds of attachment aren't checked against measurements."], "members": [{"member": "e⁻ + ZnMeBr → ZnMe⁻ + Br", "ωB97M-V": 3.26, "PBE0-D3(BJ)": 3.34, "r²SCAN-D4": 3.4, "B2GP-PLYP-D3(BJ)": 3.32, "CCSD(T)": 3.33}, {"member": "e⁻ + InMeBr → InMe⁻ + Br", "ωB97M-V": 2.09, "PBE0-D3(BJ)": 2.14, "r²SCAN-D4": 2.21, "B2GP-PLYP-D3(BJ)": 2.14, "CCSD(T)": 2.02}, {"member": "e⁻ + SiMeBr → SiMe⁻ + Br", "ωB97M-V": 3.16, "PBE0-D3(BJ)": 2.94, "r²SCAN-D4": 2.86, "B2GP-PLYP-D3(BJ)": 3.06, "CCSD(T)": 2.97}, {"member": "e⁻ + GeMeBr → GeMe⁻ + Br", "ωB97M-V": 2.79, "PBE0-D3(BJ)": 2.75, "r²SCAN-D4": 2.68, "B2GP-PLYP-D3(BJ)": 2.83, "CCSD(T)": 2.7}, {"member": "e⁻ + SnMeBr → SnMe⁻ + Br", "ωB97M-V": 2.54, "PBE0-D3(BJ)": 2.53, "r²SCAN-D4": 2.47, "B2GP-PLYP-D3(BJ)": 2.63, "CCSD(T)": 2.48}, {"member": "e⁻ + SeMeBr → SeMe⁻ + Br", "ωB97M-V": 0.43, "PBE0-D3(BJ)": 0.6, "r²SCAN-D4": 0.57, "B2GP-PLYP-D3(BJ)": 0.48, "CCSD(T)": 0.42}, {"member": "e⁻ + TeMeBr → TeMe⁻ + Br", "ωB97M-V": 0.44, "PBE0-D3(BJ)": 0.6, "r²SCAN-D4": 0.59, "B2GP-PLYP-D3(BJ)": 0.53, "CCSD(T)": 0.45}], "agreement": {"margin": 0.05, "all methods": {"on_each_member's_sign": {"agree": 7, "disagree": 0}, "on_each_pair's_order": {"agree": 20, "disagree": 0, "too_close_to_tell": 1}}, "PBE0-D3(BJ) against ωB97M-V": {"on_each_member's_sign": {"agree": 7, "disagree": 0}, "on_each_pair's_order": {"agree": 20, "disagree": 0, "too_close_to_tell": 1}, "mean_difference": 0.0271, "mean_absolute_difference_as_percent_of_the_mean_size": 5.0, "mean_absolute_difference_in_changes_between_members_as_percent_of_their_mean_size": 11.3}, "r²SCAN-D4 against ωB97M-V": {"on_each_member's_sign": {"agree": 7, "disagree": 0}, "on_each_pair's_order": {"agree": 20, "disagree": 0, "too_close_to_tell": 1}, "mean_difference": 0.01, "mean_absolute_difference_as_percent_of_the_mean_size": 7.0, "mean_absolute_difference_in_changes_between_members_as_percent_of_their_mean_size": 14.1}, "B2GP-PLYP-D3(BJ) against ωB97M-V": {"on_each_member's_sign": {"agree": 7, "disagree": 0}, "on_each_pair's_order": {"agree": 20, "disagree": 0, "too_close_to_tell": 1}, "mean_difference": 0.04, "mean_absolute_difference_as_percent_of_the_mean_size": 3.3, "mean_absolute_difference_in_changes_between_members_as_percent_of_their_mean_size": 4.6}, "CCSD(T) against ωB97M-V": {"on_each_member's_sign": {"agree": 7, "disagree": 0}, "on_each_pair's_order": {"agree": 20, "disagree": 0, "too_close_to_tell": 1}, "mean_difference": -0.0486, "mean_absolute_difference_as_percent_of_the_mean_size": 3.4, "mean_absolute_difference_in_changes_between_members_as_percent_of_their_mean_size": 7.1}}}]}